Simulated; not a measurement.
{"formula": "AcAg2HgF8", "space_group": "P-1", "property": "band gap", "method": {"name": "HSE06, without phonons or spin–orbit coupling", "program": "dft", "known_error": "We have no test on such magnets, and in our tests on 44 magnetic insulators of 3d metals HSE06 missed the measured gap by 0.7 eV on average."}, "notes": ["The least direct gap is taken within one spin.", "HSE06 with spin–orbit coupling isn't set up here for magnets.", "Spin–orbit coupling, which is left out, may change this gap.", "Coordinates of k are in the reciprocal axes of the conventional cell.", "The remaining notes are on the crystal's structure and ground state.", "Without a U, r²SCAN can turn an insulating oxide or halide with moments into a metal.", "r²SCAN can give a metal moments that are too large, or that the real one lacks, and can choose the wrong order."], "caution": "The crystal's structure or ground state is in some doubt; see the notes after the results.", "values": {"band_gap_eV": 0.05, "gap_type": "indirect, but nearly direct", "valence_top_at": "zone-boundary point k = (0.5, 0, 0)", "conduction_bottom_at": "zone-boundary point k = (0.5, 0.5, 0)", "least_direct_gap_eV": 0.07, "least_direct_gap_at": "zone-boundary point k = (0.5, 0, 0)", "band_gap_with_spin_orbit_eV": null, "sizes_of_the_largest_moments_within_atomic_spheres_μB": {"Ag": 0.34}}, "structure": {"cell": {"a": 4.13, "b": 5.578, "c": 8.166, "alpha": 86.02, "beta": 90.19, "gamma": 86.79}, "sites": [["Ag", "2i", 0.5013, 0.5033, 0.773], ["Hg", "1a", 0, 0, 0], ["Ac", "1b", 0, 0, 0.5], ["F", "2i", 0.0596, 0.7586, 0.7723], ["F", "2i", 0.0681, 0.7433, 0.2646], ["F", "2i", 0.4259, 0.2398, 0.9842], ["F", "2i", 0.4718, 0.2512, 0.4685]], "relaxed_in": "r²SCAN", "starting_structure": "a calculated one from the Alexandria database"}, "ground_state": {"method": "r²SCAN", "program": "dft", "energy_above_hull_meV_per_atom": 79, "band_gap_eV": 0.0, "band_gap_with_spin_orbit_eV": 0.0, "magnetic_order": "ferromagnetic", "kind_of_order_is_decided_in_this_method": false}, "notes_on_the_results": {"notes": ["Both edges belong to the minority spin.", "The remaining notes are on the crystal's structure and ground state.", "The magnetic order is undecided, since the lowest states are too close to rank with confidence.", "The ground state's Fermi level lies about 0.2 eV above a gap of about 0.5 eV, with 1 electron between them for every 12 atoms, and about 0.1 eV below a gap of about 1.5 eV, with 1 hole between them for every 12 atoms."]}, "run_times": {"this_property": ["HSE06 single point with band energies, 3 runs (12 atoms, 84 k-points, spin-polarised): from 81 s to 2.0 min (both of those: bands at 12 k-points) on 32 vCPUs (Intel Xeon), summing to 5.1 min.", "PBEsol+U single point, 2 runs (12 atoms, 18 k-points, spin-polarised): 14 to 22 s each on 4 vCPUs (Intel Xeon).", "PBEsol+U search for the lowest filling of the orbitals (12 atoms, 18 k-points, spin-polarised, light settings): 43 s on 4 vCPUs (Intel Xeon).", "Together these used 2.8 vCPU-hours."]}}